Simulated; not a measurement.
{"subject": "Segregation of P in place of Ru to the coincidence interface of RuAl(110) with O-terminated α-quartz SiO2(0001)", "series": ["Guests in place of Ru at the coincidence interface of RuAl(110) with O-terminated α-quartz SiO2(0001), in which the guest changes", "P in place of Ru at the interfaces of RuAl (CsCl type), in which the other material or the faces that meet changes"], "method": "Plane-wave PAW r²SCAN, at a cutoff of 540 eV, with no spin–orbit coupling, zero-point energy or entropy. The periodic cell has 234 sites and one guest for every 1.26 nm² of the interface, 8.4 Å from its images. Its size is fixed, and its second interface, whose atoms are held, is 13.8 Å away across the RuAl. The learned potential PET-MAD proposed forms at the interface from 70 starts. r²SCAN relaxed 7 of those forms, mostly the likeliest to be lowest. The perfect crystal, in a cell of 128 sites, was searched likewise. Throughout, the perfect crystal included, the guest replaces one Ru atom. It may prefer another sort of site, which isn't compared here. A guest beside a vacancy wasn't tried, and a large one may lie lower there. Nor was it tried on the sites of the SiO2 or inside that, where it may lie lower. Relaxations ran to 0.015 eV/Å, looser than the program's default, on 3 k-points with a Gaussian smearing of 0.25 eV. Each energy is a single point on 19 k-points, at a smearing of 0.15 eV, with a search for lower electronic states, extrapolated to no smearing. In those the program solves a few k-points and interpolates to the rest, which isn't its default, and the search's trials take a coarser mesh. The other cells' meshes are about as dense. The other methods are such single points on r²SCAN's lowest structures, scaled to their own volume of RuAl: PBEsol (510 eV, lengths × 0.9975) and RPBE (510 eV, lengths × 1.0131). Neighbours are an element's atoms up to 1.25 times as far as its nearest. A segregation energy is a form's energy less that of the guest's lowest form in the perfect crystal, so a negative one means that the interface binds it. The perfect crystal's lowest form was also relaxed in r²SCAN in a cell of 432 sites. That changes its lowest energy by -0.10 eV in r²SCAN, and the segregation energies count from there. PBEsol and RPBE take r²SCAN's change. Whether the guest would dissolve or precipitate isn't tested.", "known_errors": "In our tests on 6 cases at interfaces, twice the area moved the lowest segregation energy by 0.04 eV on average (8% of the mean size, and at most 0.11 eV), and the change in the work of separation by 0.07 eV on average (8% of the mean size, and at most 0.18 eV). Harder searches on other potentials found a form over 0.05 eV lower, in the bulk or at the interface, in none of 20 random cases, and on the faces in 4 of 20. None of those tests had a compound wire or SiO2. ", "lab_check": "Too few measurements could be compared to pass or fail our segregation energies at interfaces. Against the only one, a loosely measured enthalpy at Al's interface with Al₂O₃, r²SCAN bound the guest too weakly, by 57% of the measured size.", "clean_interface": {"method": "r²SCAN", "surface_cells_of_wire_and_partner": [10, 6], "angle_between_their_shortest_lattice_vectors_deg": 0.0, "wire_strain_percent": 0, "partner_principal_strains_percent": [1.1, -1.0], "wire_thickness_A": 13.8, "partner_thickness_A": 10.7, "wire_atoms_in_a_full_layer": 20, "wire_atoms_added_at_the_interface": 12, "wires_outer_layers": [{"atoms": 12, "spacing_from_the_partners_first_layer_A": 1.12}], "pairs_across_the_interface": {"Al-O": {"shortest_A": 1.73, "within_2.24_A": {"pairs_per_nm2": 15.1, "mean_A": 1.89}}, "Al-Si": {"shortest_A": 2.64, "within_2.78_A": {"pairs_per_nm2": 0.8, "mean_A": 2.64}}, "Ru-O": {"shortest_A": 2.17, "within_2.54_A": {"pairs_per_nm2": 1.6, "mean_A": 2.18}}, "Ru-Si": {"shortest_A": 3.04, "within_3.08_A": {"pairs_per_nm2": 0.8, "mean_A": 3.04}}}, "work_of_separation_J_m2": 6.27, "parted_face": "The faces keep the interface's own arrangement or number of atoms, so they aren't both perfect.", "work_of_adhesion_against_a_perfect_face_J_m2": 5.44, "work_of_parting_one_layer_within_the_wire_J_m2": 3.55, "bonds_that_the_partners_bare_face_formed_A": {"O-O": [1.61, 1.61, 1.61, 1.61, 1.61, 1.62]}, "partner": "Every layer of it has distorted, by 0.17 to 1.03 Å.", "doubts": ["Some of these results are doubtful; see the notes after them."], "found_by": "learned potentials' searches over translations and the number of the wire's formula units, with the lowest forms relaxed in r²SCAN. The orientation and termination were chosen, and the interface was kept sharp.", "antisites": "The clean interface already has Ru on sites of the crystal's Al (2.4 to 2.6 Å from the plane). Sites here are named by their atoms in the clean cell. So a guest or vacancy in such an atom's place is really on the other sublattice, and its binding includes that antisite's removal, while the other element in its place restores the crystal's order.", "notes_on_the_results": {"doubts": ["It has an electronic state 0.10 eV a cell below the one in which it was relaxed."]}}, "doubts": ["Some of these results are doubtful; see the notes after them."], "in_the_perfect_crystal": [{"form": "in place of Ru", "r²SCAN": {"site_without_the_guest": {"neighbours": "8 Al at a mean 2.58 Å and 6 Ru at a mean 2.98 Å", "Voronoi_volume_A3": 13.3}, "guest_to_neighbours_A": {"Al": [2.57, 2.64, 2.66, 2.7, 2.74, 2.78, 2.79, 2.87], "Ru": [2.71, 2.78, 2.8, 3.04, 3.06, 3.12]}, "guest_Voronoi_volume_A3": 14.4, "largest_move_of_the_host_A": 0.19, "guest_Bader_charge_e": -1.28}}], "at_the_interface": [{"form": "in place of Ru, 2.5 Å from the plane", "such_places_per_nm2": 0.79, "r²SCAN": {"site_without_the_guest": {"neighbours": "8 Ru at a mean 2.59 Å and 5 Al at a mean 3.13 Å", "Voronoi_volume_A3": 14.5}, "guest_to_neighbours_A": {"Ru": [2.3, 2.31, 2.36, 2.41, 2.44, 2.55, 2.65], "Al": [2.92, 2.94, 3.21, 3.4, 3.4]}, "guest_Voronoi_volume_A3": 13.0, "largest_move_of_the_host_A": 0.28, "guest_Bader_charge_e": -0.2, "segregation_energy_eV": -3.43}}, {"form": "in place of Ru, 2.4 Å from the plane", "such_places_per_nm2": 0.79, "r²SCAN": {"site_without_the_guest": {"neighbours": "8 Ru at a mean 2.61 Å and 4 Al at a mean 3.00 Å", "Voronoi_volume_A3": 14.6}, "guest_off_that_site_A": 0.45, "guest_to_neighbours_A": {"Ru": [2.27, 2.28, 2.33, 2.35, 2.44, 2.48], "Al": [2.81, 3.0, 3.02, 3.43]}, "guest_Voronoi_volume_A3": 12.7, "largest_move_of_the_host_A": 0.45, "guest_Bader_charge_e": -0.21, "segregation_energy_eV": -3.39}}, {"form": "in place of Ru, 2.6 Å from the plane", "such_places_per_nm2": 0.79, "r²SCAN": {"site_without_the_guest": {"neighbours": "7 Ru at a mean 2.59 Å, 5 Al at a mean 2.97 Å and 2 O at a mean 3.45 Å", "Voronoi_volume_A3": 14.8}, "guest_off_that_site_A": 0.37, "guest_to_neighbours_A": {"Ru": [2.31, 2.35, 2.41, 2.43, 2.46, 2.65, 2.81], "Al": [2.83, 2.91, 3.06, 3.25, 3.28]}, "guest_Voronoi_volume_A3": 14.1, "largest_move_of_the_host_A": 0.34, "guest_Bader_charge_e": -0.32, "segregation_energy_eV": -3.22}}, {"form": "in place of Ru, 2.6 Å from the plane", "such_places_per_nm2": 0.79, "r²SCAN": {"site_without_the_guest": {"neighbours": "7 Ru at a mean 2.60 Å, 5 Al at a mean 2.93 Å and 2 O at a mean 3.56 Å", "Voronoi_volume_A3": 14.3}, "guest_off_that_site_A": 0.36, "guest_to_neighbours_A": {"Ru": [2.3, 2.33, 2.45, 2.46, 2.48, 2.51], "Al": [2.85, 2.89, 2.9, 3.06, 3.24]}, "guest_Voronoi_volume_A3": 13.4, "largest_move_of_the_host_A": 0.23, "guest_Bader_charge_e": -0.4, "segregation_energy_eV": -3.05}}, {"form": "in place of Ru, 0.8 Å from the plane (the roomiest site)", "such_places_per_nm2": 0.79, "r²SCAN": {"site_without_the_guest": {"neighbours": "1 O at a mean 2.17 Å, 3 Ru at a mean 2.59 Å and 5 Al at a mean 2.79 Å", "Voronoi_volume_A3": 15.2}, "guest_off_that_site_A": 0.46, "guest_to_neighbours_A": {"Ru": [2.26, 2.35, 2.48], "Al": [2.41, 2.53, 2.82], "O": [2.82, 3.23]}, "guest_Voronoi_volume_A3": 16.1, "largest_move_of_the_host_A": 0.7, "guest_Bader_charge_e": -0.94, "segregation_energy_eV": -2.98}}, {"form": "in place of Ru, 0.8 Å from the plane", "such_places_per_nm2": 0.79, "r²SCAN": {"site_without_the_guest": {"neighbours": "1 O at a mean 2.19 Å, 3 Ru at a mean 2.65 Å and 5 Al at a mean 2.63 Å", "Voronoi_volume_A3": 14.9}, "guest_off_that_site_A": 0.43, "guest_to_neighbours_A": {"Ru": [2.32, 2.37, 2.44], "Al": [2.4, 2.53, 2.72], "O": [2.94, 3.14, 3.5]}, "guest_Voronoi_volume_A3": 17.0, "largest_move_of_the_host_A": 0.7, "guest_Bader_charge_e": -1.0, "segregation_energy_eV": -2.89}}, {"form": "in place of Ru, 2.5 Å from the plane (the tightest site)", "such_places_per_nm2": 0.79, "r²SCAN": {"site_without_the_guest": {"neighbours": "5 Al at a mean 2.58 Å and 8 Ru at a mean 2.82 Å", "Voronoi_volume_A3": 13.3}, "guest_off_that_site_A": 0.72, "guest_to_neighbours_A": {"Ru": [2.31, 2.34, 2.43, 2.45, 2.47], "Al": [2.52, 2.53, 2.72, 2.79, 3.06]}, "guest_Voronoi_volume_A3": 12.5, "largest_move_of_the_host_A": 0.43, "guest_Bader_charge_e": -0.92, "segregation_energy_eV": -1.23}}], "lowest_form": {"segregation_energy_eV": {"r²SCAN": -3.43, "PBEsol": -3.36, "RPBE": -3.15}, "agreement": "The methods agree on the sign. In r²SCAN, PBEsol and RPBE the interface binds the guest. They span 0.28 eV, or 8% of the largest."}, "cohesion": {"method": "The cell is parted between its two materials by 13 Å of vacuum, with a dipole correction, and relaxed. The change in the work of separation is the guest's energy on the faces less that in its lowest form at the interface (Rice and Wang's measure), so a positive one strengthens it and a negative one embrittles it. This is ideal brittle parting, with no plasticity, and it matters only as far as the guest gathers there. r²SCAN relaxed 4 of the potential's forms on the faces. The two materials stay joined at the cell's second interface.", "lab_check": "This sort missed its lab check, of the sign of a guest's effect on adhesion. With the guest in the lowest form that counted on either face, r²SCAN (in some cases r²SCAN+rVV10) had the right sign in 12 of 13 cases where it lowers a measured adhesion, and in 6 of 11 where it raises one (3 of 11 before we found values on oxides' faces unsound, and stopped counting them). With the guest kept on the wire's face those were 9 of 13 and 9 of 11. Most of the measurements are loose, and a bare face can be far more reactive than a real one.", "doubts": ["The bare oxygen-rich face is far more reactive than a real one, and the lowest way of pairing its oxygens wasn't searched for.", "Some of these results are doubtful; see the notes after them."], "with_the_guest_on_the_face_of_the_wire": {"form": "in place of Ru, 2.3 Å beneath the outermost plane of the face of RuAl", "r²SCAN": {"site_without_the_guest": {"neighbours": "8 Ru at a mean 2.61 Å and 5 Al at a mean 3.08 Å", "Voronoi_volume_A3": 14.6}, "guest_off_that_site_A": 0.51, "guest_to_neighbours_A": {"Ru": [2.3, 2.35, 2.38, 2.42, 2.42, 2.54, 2.54], "Al": [2.92, 2.92, 3.16, 3.34, 3.34]}, "guest_Voronoi_volume_A3": 12.9, "largest_move_of_the_host_A": 0.45, "guest_Bader_charge_e": -0.24, "change_in_work_function_eV": -0.04, "segregation_energy_eV": -3.35}, "change_in_work_of_separation_eV_per_guest": {"r²SCAN": 0.08, "PBEsol": 0.19, "RPBE": 0.14}, "at_this_coverage": {"r²SCAN": {"J_m2": 0.01, "percent_of_the_clean_work": 0.2}}, "agreement": "The methods agree on the sign. In r²SCAN, PBEsol and RPBE it raises the work of this parting, which may not be the easiest. They span 0.11 eV, or 58% of the largest."}, "with_the_guest_on_the_face_of_the_other_material": "No value is given. That parting may be the easier one.", "notes_on_the_results": {"doubts": ["In r²SCAN and RPBE, on the faces, the cell without the guest is magnetic, which may be an artefact.", "The clean RuAl parts more easily within itself, so this isn't where the joint would break, and its own atoms may also gain by staying on the other face.", "So its faces are metastable, and the value of a guest that disturbs them is unsure by up to about 1.3 eV."]}}, "structure": {"about": "The lowest form at the interface, relaxed in r²SCAN, in Å, from the guest outwards. The interface is normal to z.", "cell": [[0.0, 8.436, 0.0], [-14.914, 0.0, 0.0], [-0.48, -0.466, 24.499]], "atoms": "P 0.00 0.00 0.00; Ru -1.33 0.01 -1.88; Ru 1.43 -0.15 1.81; Ru -1.29 1.94 0.38; Ru -1.28 -2.03 0.20; Ru 1.61 0.01 -1.84; Ru 1.57 2.01 0.11; Ru 1.68 -2.04 0.13; Al 0.18 -2.13 -1.99; Al 0.14 2.14 -2.00; Ru -2.98 -0.02 0.18; Al 0.08 -2.30 2.25; Al 0.36 2.25 2.53; Al 3.40 0.02 0.23; O 0.41 0.75 3.55; O -1.06 -1.44 3.49; Al -2.76 2.15 -1.90; Al -2.80 -2.11 -1.93; Al -2.66 -1.79 2.45; Al 0.20 0.01 -4.05; Al -3.13 1.51 2.30; Al 3.05 2.07 2.05; Ru 0.46 4.21 0.34; Al 3.17 2.10 -1.94; Al 3.18 -2.07 -1.99; Al 3.27 -2.02 2.27; Si -0.34 -0.34 4.47; Ru -1.32 3.99 2.00; Ru -4.31 0.03 -1.94; Ru -1.32 -2.08 -4.04; Ru -1.33 2.11 -4.04; Ru -1.22 4.23 -1.84; Ru -4.28 -2.14 0.34; O 1.98 2.75 3.40; O -3.53 -0.01 3.33; Ru 1.67 -2.11 -4.04; Ru 1.68 2.14 -4.04; Ru -4.37 2.17 0.19; Ru 1.71 4.22 -1.91; Al -2.81 0.01 -4.07; Ru 4.64 0.04 -1.97; Al -2.83 4.21 0.09; Al 3.13 0.02 -4.06; Ru 4.67 -2.11 0.13; Ru 3.01 -4.18 0.23; Ru 4.67 2.18 0.26; O -2.65 -3.42 3.39; O -1.43 0.45 5.35; O 0.72 -1.11 5.44; O 3.17 -3.42 3.29; Al -5.78 -0.02 0.20; Al 0.15 4.23 -4.07; O 4.61 -1.36 3.42; O -4.04 2.76 3.48; Al 6.20 0.14 -0.05; Ru -4.31 -2.07 -4.02; Ru -4.29 2.12 -4.03; Ru -1.29 0.02 -6.17; Ru -4.28 4.25 -1.94; O -2.04 3.03 5.22; Ru 1.64 0.03 -6.17; O 4.10 0.94 4.82; O 1.25 -3.68 5.09; Si 2.49 4.03 4.31; Al -5.81 -2.10 -1.91; Al -2.78 4.24 -4.03; Si -4.79 -0.36 4.36; Al 6.01 -1.34 2.13; Ru 4.64 2.13 -4.05; Al 0.19 -2.10 -6.17; Al -5.82 2.18 -2.00; Ru 4.65 -2.08 -4.08; Ru 4.61 4.23 -1.87; Al 0.16 2.14 -6.18; Si -1.44 1.85 6.17; Si -3.18 3.86 4.39; Al -5.52 2.97 2.25; Al 3.20 4.24 -4.05; Si 1.25 -2.46 6.16; Si 5.19 -0.15 4.34; Al 6.15 -2.06 -2.00; Al 6.16 2.14 -1.93; Al -5.99 -2.40 2.27; Al 6.23 1.95 2.25; O -5.78 -1.40 3.66; O 0.06 2.17 6.67; O 6.25 0.34 3.18; O -4.11 -1.05 5.65; Al -2.79 2.13 -6.16; Al -2.82 -2.08 -6.16; Al -5.81 0.03 -4.12; Al -5.87 -4.10 -0.03; Al 3.13 -2.07 -6.18; Al 3.18 2.11 -6.20; O 3.50 3.42 5.43; Al 6.15 0.03 -4.05; Si 3.83 1.98 6.06; Al 6.16 -4.21 0.23; O -2.17 -2.40 6.73; Ru -7.21 0.03 -1.98; Ru -7.15 2.17 0.30; Ru -4.29 0.02 -6.17; O -5.67 0.91 4.88; O 2.60 1.47 6.97; Ru -1.32 4.24 -6.15; O 2.75 -2.23 6.72; Ru 1.70 4.22 -6.14; Ru -7.38 -2.02 0.29; Ru 4.65 0.01 -6.16; O -4.08 -3.75 5.45; Si -3.74 -2.44 6.35; O 6.35 3.05 3.60; O 0.29 -2.86 7.40; O -2.35 1.61 7.47; Si 1.20 1.73 7.76; O -6.28 -4.06 3.19; O 5.93 -0.74 5.64; Al -5.81 4.24 -4.03; Al 0.17 0.01 -8.33; Al 6.11 4.24 -4.08; Si -1.19 -2.62 7.99; O 0.80 0.36 8.53; Ru -4.31 4.24 -6.10; Ru -7.29 -2.09 -4.07; Ru -7.30 2.14 -4.08; Al -2.74 0.02 -8.22; Ru -1.31 -2.11 -8.30; Ru -7.36 -4.18 -1.96; Al -5.80 -2.08 -6.16; Al -5.79 2.12 -6.17; Ru 1.65 2.12 -8.30; O -4.81 2.28 6.94; Ru 1.67 -2.08 -8.34; Al 3.13 0.03 -8.22; Ru 4.62 4.25 -6.19; Ru -1.34 2.22 -8.43; Si -6.12 1.90 6.09; O 6.72 -3.09 4.85; O 5.19 2.09 6.93; Al 6.10 2.14 -6.17; Al 6.16 -2.10 -6.21; Si 3.85 -2.64 7.84; Si -3.82 1.78 8.10; O -1.19 -1.33 8.96; Si 6.43 -2.19 6.16; Al 0.28 4.27 -8.17; O -6.73 3.26 5.50; O 5.29 -2.83 7.12; O -4.60 -2.60 7.70; O 1.34 2.92 8.84; Si -7.49 4.00 4.28; Ru -4.25 2.10 -8.28; Ru -7.31 0.03 -6.17; Ru -4.35 -2.03 -8.33; Al -2.91 4.29 -8.16; Si -0.18 -0.27 9.67; Ru 4.61 -2.07 -8.30; O -4.37 0.39 8.71; O -1.68 -3.92 8.81; Ru 4.67 2.12 -8.38; Al 3.15 4.24 -8.32; O 3.91 -1.46 8.96; Al -5.86 0.07 -8.20; O 3.44 -4.01 8.61; O -7.10 -2.00 6.96; O -7.21 1.25 7.08; Si 6.35 1.54 7.91; Al 6.15 0.02 -8.28; O -1.05 0.93 10.31; O -3.75 2.89 9.27; O 5.91 0.15 8.59; Ru -7.29 4.23 -6.16; Ru -1.46 0.04 -10.40; Al 0.30 1.85 -10.34; Si -6.14 -2.50 8.16; Al 0.14 -1.91 -10.35; Ru 1.91 -0.03 -10.42; Si 2.34 3.88 9.67; Al -5.74 4.22 -8.18; Si 4.88 -0.41 9.70; Al -2.74 -2.22 -10.30; O 0.62 -1.01 10.86; O 1.57 -3.32 10.34; Ru -1.33 4.10 -10.09; Al 3.09 2.42 -10.26; Si -2.72 3.96 9.91; Al 3.16 -2.35 -10.34; Ru -4.34 -0.09 -10.18; Al 6.07 4.27 -8.23; O 4.02 0.79 10.33; Al -3.00 2.12 -10.58; Si -5.23 -0.26 9.90; Ru -7.24 -2.13 -8.37; Ru 4.55 0.11 -10.31; O -6.19 -1.43 9.37; Ru 1.35 4.25 -10.48; Ru 7.58 2.16 -8.29; O 6.57 2.62 9.10; O -6.60 -3.95 8.64; O -3.61 -3.28 10.52; O 2.99 3.05 10.89; O -1.92 3.27 11.11; Si -1.33 1.85 11.61; O -4.21 -0.79 11.03; Al -5.76 2.09 -10.17; Si 1.18 -2.35 11.58; Ru -4.32 4.25 -10.27; Al 6.06 -1.93 -10.22; O -1.93 -1.57 -11.90; O -1.95 1.58 -11.94; O 0.61 -2.67 -11.94; O 0.45 2.60 -11.97; Si 3.71 1.78 11.57; Ru 4.84 4.23 -10.47; O -6.18 0.85 10.59; O 3.29 1.47 -11.79; O 2.86 -1.46 -11.91; Al -5.88 -2.16 -10.64; O 5.70 -1.07 10.91; Si -3.71 -2.17 11.67; Al 6.22 2.04 -10.60; O -4.29 -2.19 -11.64; Ru -7.21 0.00 -10.37; O 6.38 -3.49 10.36; O -4.53 2.49 -11.76; Si -7.54 3.84 9.77; O -6.62 3.35 11.01; O 5.64 -2.56 -11.85; Si 6.23 -2.44 11.58; Ru 7.65 4.21 -10.18; Si -6.29 1.96 11.73; O 5.45 2.80 -12.08; O -6.97 2.03 -11.66; O -6.87 -1.61 -12.07"}, "notes_on_the_results": {"doubts": ["In r²SCAN, at the interface, the final single point has forces of up to 0.31 eV/Å, so the form may lie somewhat lower.", "In r²SCAN and RPBE, at the interface, the cell without the guest is magnetic, which may be an artefact."]}, "run_times": ["relaxations with the learned potential PET-MAD, which propose the guest's sites, 3 runs (128 to 234 atoms): 92 to 1,937 s each on 16 vCPUs (AMD EPYC).", "r²SCAN relaxation, 3 runs (128 atoms): 60 to 400 s each on 8 vCPUs (AMD EPYC).", "r²SCAN single point, with a search for lower electronic states, in the DFT code, 7 runs (128 to 432 atoms): 31 to 311 s each on one H100.", "r²SCAN single point, with a search for lower electronic states, in the DFT code, 2 runs (128 atoms): 28 to 35 s each on one H200.", "PBEsol stresses of the perfect crystal, for its lattice, in the DFT code (2 atoms): 5 s on 16 vCPUs (AMD EPYC).", "PBEsol single point, with a search for lower electronic states, in the DFT code, 2 runs (128 atoms): 25 to 27 s each on one H200.", "RPBE stresses of the perfect crystal, for its lattice, in the DFT code (2 atoms): 5 s on 16 vCPUs (AMD EPYC).", "RPBE single point, with a search for lower electronic states, in the DFT code, 2 runs (128 atoms): 24 to 27 s each on one H200.", "r²SCAN relaxation, 11 runs (234 atoms): 197 to 1,626 s each on 16 vCPUs (AMD EPYC, Intel Xeon, Intel Xeon 6975P-C).", "r²SCAN single point, with a search for lower electronic states, in the DFT code, 8 runs (234 atoms): 1,322 to 3,895 s each on 32 vCPUs (AMD EPYC, Intel Xeon).", "PBEsol single point, with a search for lower electronic states, in the DFT code, 3 runs (234 atoms): 43 to 64 s each on one H100.", "PBEsol single point, with a search for lower electronic states, in the DFT code (234 atoms): 530 s on 32 vCPUs (Intel Xeon).", "RPBE single point, with a search for lower electronic states, in the DFT code, 3 runs (234 atoms): 73 to 106 s each on one H100.", "RPBE single point, with a search for lower electronic states, in the DFT code (234 atoms): 902 s on 32 vCPUs (AMD EPYC).", "r²SCAN relaxation, in which at least one calculation stopped for want of memory: 857 s on 16 vCPUs (AMD EPYC).", "r²SCAN relaxation (234 atoms): 1,301 s on 32 vCPUs (Intel Xeon).", "r²SCAN relaxation, 8 runs (234 to 432 atoms): 22 to 116 s each on one H100."]}